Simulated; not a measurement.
{"formula": "LiI", "space_group": "Fm-3m", "property": "the thermal expansion, the Grüneisen parameter, and the volume and bulk modulus when warm", "method": {"name": "quasi-harmonic phonons, starting from the crystal as relaxed in r²SCAN+rVV10", "program": "The DFT code; the learned potential PET-OMAD; the learned potential PET-MAD; the learned potential PET-OMat", "settings": {"functional": "r2SCAN", "axes": false}, "run_in": "r²SCAN+rVV10", "by_quantity": ["bulk modulus: r²SCAN+rVV10, Reuss's bound at 300 K", "Grüneisen parameter, linear thermal expansion: r²SCAN+rVV10, quasi-harmonic to first order, at 300 K", "heat capacity: r²SCAN+rVV10, quasi-harmonic to first order, at constant pressure, with the electrons' part, if any, at 300 K"], "in_general": "Phonons at a few wavevectors are calculated with the crystal pulled and pushed, after relaxing it in the chosen functional. Grüneisen's relation gives the expansion, at the volume of 0 K. Further anharmonicity and magnetic disorder are left out. For 50 simple crystals at 300 K, PBEsol and r²SCAN were typically 5–10% off measurement, and one time in ten a quarter off (Adachi, 2009; Corruccini and Gniewek, 1961; others). The DFT code gives the forces and stresses. Our own scripts take the compliance and the phonons by finite differences, and sum over the modes. Learned potentials, on structures that they relaxed, usually guide the choice of wavevectors and swelling.", "caveats": ["Learned potentials only chose its wavevectors and screened its stability.", "Here the full approximation takes each frequency as a straight line in the strain. In our test on seven cubic crystals, a fifth to a third of its rise over the first-order value came from that simplification.", "This first-order formula was chosen here over the full quasi-harmonic one because it matched measured expansions better, and this crystal may have been among those compared."]}, "caution": "Some of these results are doubtful; see the notes after them.", "values": {"mean_linear_thermal_expansion_at_300_K_by_r²SCAN+rVV10_in_10⁻⁶/K": 50.4, "mean_linear_thermal_expansion_from_300_to_1000_K_by_r²SCAN+rVV10_in_10⁻⁶/K": null, "mean_Grüneisen_parameter_at_300_K_by_r²SCAN+rVV10": 2.19, "thermal_pressure_coefficient_at_300_K_by_r²SCAN+rVV10_in_MPa/K": 3.25, "Reuss_bulk_modulus_at_300_K_by_r²SCAN+rVV10_in_GPa": "18.7 (and 22.7 at 0 K without vibrations)", "heat_capacity_at_constant_pressure_at_300_K_by_r²SCAN+rVV10_in_J/(K·mol_of_atoms)": 26.4, "volume_at_300_K_with_vibrations_by_r²SCAN+rVV10_in_Å³_per_atom": "27.84 (and 26.52 without them)", "mean_linear_thermal_expansion_at_300_K_in_the_full_quasi-harmonic_approximation_by_r²SCAN+rVV10_in_10⁻⁶/K": null, "share_of_the_positive_part_of_the_expansion_at_300_K_that_modes_with_a_negative_Grüneisen_parameter_cancel_by_r²SCAN+rVV10_in_%": 0}, "structure": {"cell": {"a": 5.964}, "sites": [["Li", "4a", 0, 0, 0], ["I", "4b", 0.5, 0.5, 0.5]], "relaxed_in": "r²SCAN+rVV10", "starting_structure": "a measured one from the Crystallography Open Database"}, "notes_on_the_results": {"notes": ["Thermal expansion, quasi-harmonic to first order, in the DFT code with r²SCAN+rVV10. The phonons are frozen waves at 5 special wavevectors, in supercells of up to 8 atoms, with the crystal pulled and pushed by up to 0.8%. The wavevectors were chosen by the learned potentials PET-OMAD and PET-MAD, which give 49.4 and 51.8 × 10⁻⁶/K for the mean coefficient, on structures that the potentials relaxed and DFT didn't. In our tests such a set typically missed a denser one's mean coefficient by 1%, and one time in ten by 4%.", "At 300 K the mean linear coefficient is 50.4 × 10⁻⁶/K. The mean coefficient is 38.7 at 100 K, 48.2 at 200 K and 51.2 at 400 K. By 500 K its mean length has changed by over 1.7%, beyond which this first-order theory isn't trusted. At face value, and if the crystal stays solid, it gives 51.6 at 500 K, 52.0 at 700 K, 52.2 at 1000 K, 52.2 at 1300 K and an average of 51.8 from 300 to 1000 K, which isn't counted as a result. The modes and the stiffness are kept as at 0 K, so a real crystal's coefficient usually rises further when hot.", "At 300 K the coefficient is the mean Grüneisen parameter, 2.19, times the heat capacity, 1.48 J/(K cm³), over three times the bulk modulus, 21.5 GPa by Reuss's bound, all at the volume that zero-point motion gives at 0 K. The first two multiply to the thermal pressure coefficient, by which the pressure rises at fixed volume: 3.25 MPa/K. The full quasi-harmonic approximation, which lets the crystal soften as it swells, gives 83.5 × 10⁻⁶/K, which differs by over 15%, and so isn't counted as a result. In our test on alkali halides it was, in PBEsol, 30 to 60% above measurement, and in r²SCAN 10 to 25%, while the first-order value was within 10% in both. Here the full approximation takes each frequency as a straight line in the strain. In our test on seven cubic crystals, a fifth to a third of its rise over the first-order value came from that simplification.", "The lower half of the modes, at 64 cm⁻¹ on average and with 98% of their kinetic energy on I, have a Grüneisen parameter of 1.56, and add 18.5 × 10⁻⁶/K to the mean coefficient. For the upper half (182 cm⁻¹, 98% on Li) those are 2.85 and 31.9. In our test, a finer set of wavevectors typically moved such a parameter by under 0.1, but by up to 0.4, and a frequency by up to 6%. No mode at these wavevectors has a negative Grüneisen parameter.", "Zero-point motion changes the static crystal's volume by +1.45%, and warming to 300 K by a further +3.48%, which makes 27.84 Å³ per atom. That takes the bulk modulus from the static crystal's 22.7 GPa to 18.7. The heat capacity at 300 K is 24.0 J/(K·mol of atoms) at constant volume, and 26.4 at constant pressure.", "The calculated modes' frequencies follow, in cm⁻¹ at the volume of 0 K, with each one's Grüneisen parameter under an even pressure in brackets. At q = (1/4, 1/4, 1/4), which stands for 12.5% of the zone: 2 × 37 (2.46), 67 (1.50), 2 × 152 (3.45), 295 (1.00). At q = (1/2, 0, 0), which stands for 12.5% of the zone: 2 × 44 (0.80), 71 (2.18), 2 × 143 (4.10), 230 (1.43). At q = (3/4, 1/4, 1/4), which stands for 37.5% of the zone: 56 (1.53), 68 (1.80), 83 (1.18), 154 (3.40), 161 (3.22), 223 (1.66). At q = (1/2, 1/2, 0), which stands for 25.0% of the zone: 50 (2.70), 64 (0.87), 82 (1.68), 150 (3.81), 163 (2.89), 258 (1.23). At W, which stands for 12.5% of the zone: 69 (1.87), 2 × 74 (0.71), 2 × 153 (3.75), 198 (1.98). Here q is in the reciprocal axes of the conventional cell.", "In DFT the crystal is stable at the wavevectors that were calculated, near the volume that zero-point motion gives it, and hasn't been tested elsewhere. It is stable throughout the zone in the learned potentials PET-OMAD, PET-MAD and PET-OMat, on structures that the potentials relaxed and DFT didn't. Left out are defects, melting and other changes of phase, and any anharmonicity beyond the modes' shift with strain."], "on_the_method": {"caveats": ["The wavevectors were chosen by the learned potentials PET-OMAD and PET-MAD, which give 49.4 and 51.8 × 10⁻⁶/K for the mean coefficient, on structures that the potentials relaxed and DFT didn't. In our tests such a set typically missed a denser one's mean coefficient by 1%, and one time in ten by 4%.", "The full quasi-harmonic approximation, which lets the crystal soften as it swells and here, as a simplification, takes each frequency as a straight line in the strain, gives 83.5 × 10⁻⁶/K, which differs by over 15%, and so isn't counted as a result. In our test on alkali halides it was, in PBEsol, 30 to 60% above measurement, and in r²SCAN 10 to 25%, while the first-order value was within 10% in both.", "For the upper half (182 cm⁻¹, 98% on Li) those are 2.85 and 31.9. In our test, a finer set of wavevectors typically moved such a parameter by under 0.1, but by up to 0.4, and a frequency by up to 6%."]}}, "run_times": {"this_calculation": ["The learned potential PET-OMAD, relaxation, and quasi-harmonic phonons in supercells (2-atom unit cell): 26 s on 4 vCPUs (AMD EPYC).", "The learned potential PET-MAD, relaxation, and quasi-harmonic phonons in supercells (2-atom unit cell): 29 s on 4 vCPUs (AMD EPYC).", "The learned potential PET-OMat, relaxation, and quasi-harmonic phonons in supercells (2-atom unit cell): 53 s on 4 vCPUs (AMD EPYC).", "r²SCAN+rVV10 single point, 18 runs: from 4 s (2 atoms, 432 k-points) to 3.8 min (8 atoms, 4×4×4 k-mesh) on 4 vCPUs (Intel Xeon), summing to 20 min.", "Together these used 87 vCPU-minutes."]}}